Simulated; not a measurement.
{"material": "amorphous SiO₂/largely crystalline HfO₂ with an oxide layer of 75% Rb and 25% Mg", "family": "dipole layers between amorphous silica and largely crystalline hafnia", "design": {"dopant": "Rb", "codopant": "Mg", "share": 25}, "added_cations_1e14_per_cm2": {"Mg": 1.81, "Rb": 5.44}, "method": "Learned potentials made this structure. NEP89 quenched the two films, and PET-MAD relaxed them, and then, with every mass set to 25 u, melted the middle of the stack at 5000 K, held it at 3200 K for 4.5 ps, cooled it to 1400 K in 9 ps and then to 100 K, and relaxed it. r²SCAN at 500 eV (PAW, Γ point, dipole correction) then relaxed it for up to 12 steps, towards 0.12 eV/Å. Atoms tagged 0 stayed where the potentials put them, and those tagged 2 moved as one body. The undoped stacks' and crystalline oxides' values were calculated beforehand in the DFT code, with the same PAW files. A threshold shift is the vacuum step of a blank, which is the same stack with a layer of HfO₂, less this stack's.", "check_against_measurements": "This method missed its check: for six elements, differences between mean shifts were 0.32 V off, where 0.25 was allowed and predicting no change gives 0.44. That supports a large change's direction, and not its size. The other quantities are unchecked. No measured shift was compared for Rb.", "limits": "There is no silicon channel, gate metal or fixed charge, and the layer was put at the interface by hand. The potentials have no explicit long-range electrostatics. PET-MAD's energies favour large dipoles more than r²SCAN's do, so it probably exaggerates differences between layers. The slab's free faces can set its gap. The melt's height is fixed by an assumed volume for each oxide, which the added thickness mostly repeats.", "note": "This is one small glass. Its step scatters from glass to glass by 0.6 to 1.2 V, depending on the layer, so only the mean of many is a prediction. A state's shares are as the DFT code divides it among the atoms, and another division would give other shares.", "zero_of_the_shifts": "The blank only adds HfO₂ to HfO₂, which should shift nothing, yet its vacuum step lies 0.26 ± 0.05 V from that of the stack with no layer, for an unknown cause. So the zero of these shifts is unsure by about that much, and those from the blank were mostly more negative than the measured ones.", "threshold_shift_of_all_cells_V": {"mean": -1.719, "standard_error": 0.12, "cells": 122, "mean_from_the_stack_with_no_layer": -1.463}, "r2SCAN": {"vacuum_step_hafnia_less_silica_eV": 1.793, "slab_gap_eV": 1.949, "highest_filled_state_shares": {"Si": 0.0, "O": 0.91, "Hf": 0.05, "Rb": 0.04, "Mg": 0.0}, "lowest_empty_state_shares": {"Si": 0.34, "O": 0.63, "Hf": 0.0, "Rb": 0.02, "Mg": 0.0}, "threshold_shift_V": -3.576, "largest_force_left_eV_per_angstrom": 0.282, "dopants": {"Mg": {"effective_coordination_number": 4.12, "oxygen_bond_angstrom": 2.014, "share_of_its_oxygens_on_Si": 0.57, "share_of_its_oxygens_on_Hf": 0.57}, "Rb": {"effective_coordination_number": 5.71, "oxygen_bond_angstrom": 2.891, "share_of_its_oxygens_on_Si": 0.7, "share_of_its_oxygens_on_Hf": 0.37}}, "Si_O_Si_bridges": 45, "oxygens_on_one_Si": 7, "O_O_bonds": 0}, "structure_from_the_learned_potentials": {"cell_angstrom": [10.5, 10.5, 29.0], "elements": "Si Si Si O O Si O Si O O O O O Si O Si O Si O O O Si O O Si O O O O O Si Si Si O Si Si O Si O O O O Si O Si O O O O O Si Si O O O Si Si O O O Si O O Si O O O O O O O O O O Hf O Hf Hf Hf O O Hf O O O O O O Hf Hf O Hf Hf O O Hf Hf O O Hf Hf Hf O O O Hf O Hf O Hf Hf O O O O O Hf O O Hf O O O O O O O O O O Hf O O O O O Hf O O Hf O O O Hf Rb Rb Mg O Rb Rb Rb Rb O Mg O O O", "tags": "0111111110000101010111011111001000110011111001111100000000010000100101112111222211211221122121221212212121112212111211221111212112112221212222211111111111111", "positions_angstrom": [[6.223, 4.49, 6.484], [7.411, 4.007, 9.289], [7.858, 0.498, 12.044], [4.348, 5.75, 12.541], [6.262, 3.611, 18.33], [3.857, 7.167, 11.572], [0.649, 4.577, 9.919], [0.805, 4.477, 11.597], [0.217, 5.754, 12.492], [4.187, 0.811, 5.833], [7.568, 8.087, 5.935], [6.368, 3.982, 8.012], [7.666, 4.291, 5.736], [6.248, 8.706, 11.687], [9.73, 7.758, 7.416], [5.65, 2.293, 11.336], [4.166, 2.169, 8.028], [0.359, 10.157, 12.751], [9.373, 4.705, 7.67], [9.362, 0.382, 12.618], [4.85, 8.283, 12.34], [0.83, 7.268, 12.339], [4.89, 8.663, 6.288], [1.094, 10.0, 11.259], [6.208, 5.778, 16.384], [4.86, 6.62, 10.241], [7.389, 5.607, 9.578], [6.05, 9.503, 10.294], [3.679, 10.112, 8.127], [10.27, 10.38, 7.144], [7.197, 10.206, 9.349], [9.988, 9.17, 8.158], [6.169, 7.696, 6.744], [6.127, 0.39, 8.309], [6.38, 6.868, 9.739], [3.596, 4.327, 12.691], [9.416, 6.224, 5.387], [9.2, 7.764, 5.881], [8.923, 3.342, 9.44], [2.9, 3.763, 14.056], [2.422, 7.23, 12.591], [0.187, 8.526, 13.216], [1.503, 8.717, 10.27], [8.571, 9.499, 8.835], [10.389, 3.931, 8.683], [7.12, 7.459, 11.119], [7.886, 0.708, 10.441], [6.526, 3.299, 10.458], [0.488, 7.556, 10.78], [6.483, 8.833, 18.187], [9.216, 4.729, 6.04], [3.746, 9.859, 6.507], [6.428, 7.874, 8.368], [5.076, 3.48, 5.878], [2.205, 9.547, 5.966], [0.645, 10.102, 5.81], [0.906, 2.618, 6.141], [0.977, 9.071, 8.778], [0.717, 1.18, 5.339], [4.626, 3.118, 12.259], [3.995, 2.358, 6.407], [5.842, 6.102, 6.446], [2.51, 2.918, 6.015], [4.596, 0.791, 8.79], [4.705, 1.286, 10.377], [0.59, 2.769, 7.761], [10.373, 3.712, 5.464], [3.012, 8.208, 10.422], [10.183, 8.895, 5.115], [7.174, 9.622, 12.641], [6.708, 1.623, 12.443], [2.435, 4.431, 11.547], [9.791, 4.636, 22.062], [4.689, 10.152, 16.372], [8.099, 4.644, 18.473], [7.585, 4.891, 16.391], [1.042, 0.501, 22.355], [6.291, 8.41, 23.452], [2.787, 3.163, 23.455], [6.291, 9.884, 22.063], [2.805, 5.97, 18.267], [9.822, 2.166, 19.713], [6.29, 1.911, 21.87], [1.037, 0.742, 20.244], [4.533, 8.49, 19.802], [4.539, 1.867, 23.828], [1.04, 1.872, 23.828], [4.56, 0.77, 20.135], [6.28, 2.141, 19.772], [9.79, 3.165, 23.455], [2.792, 9.886, 22.069], [9.811, 7.349, 19.737], [6.287, 3.162, 23.454], [2.687, 0.733, 18.247], [1.041, 7.12, 23.828], [9.794, 8.414, 23.457], [4.511, 10.018, 18.249], [2.791, 1.914, 21.869], [9.8, 0.731, 18.276], [4.54, 0.5, 22.354], [4.538, 5.748, 22.348], [8.095, 9.983, 18.741], [6.294, 7.16, 21.866], [4.599, 6.01, 20.208], [8.036, 1.867, 23.826], [1.033, 9.971, 18.645], [6.246, 6.887, 15.261], [2.824, 2.119, 19.685], [8.041, 7.117, 23.821], [1.04, 5.753, 22.352], [6.29, 7.461, 19.714], [1.036, 4.314, 23.881], [8.073, 3.232, 20.002], [1.102, 3.246, 19.78], [2.989, 3.452, 17.949], [4.539, 4.308, 23.876], [0.986, 4.729, 18.297], [1.009, 6.008, 20.168], [9.796, 1.916, 21.871], [2.791, 8.412, 23.455], [4.798, 4.89, 16.355], [4.484, 3.285, 20.056], [9.774, 8.761, 18.152], [8.071, 0.749, 20.286], [8.039, 4.309, 23.877], [7.977, 5.982, 20.105], [9.793, 9.886, 22.068], [8.081, 8.518, 20.131], [9.786, 6.007, 18.22], [6.29, 4.634, 22.063], [2.778, 7.397, 19.69], [6.484, 0.836, 18.247], [4.542, 7.115, 23.821], [2.789, 7.163, 21.868], [9.801, 7.166, 21.869], [2.651, 8.75, 18.091], [8.039, 5.748, 22.35], [1.027, 8.537, 20.049], [2.787, 4.636, 22.066], [8.04, 0.498, 22.355], [4.543, 9.557, 23.88], [8.039, 9.558, 23.88], [1.043, 9.562, 23.885], [4.51, 4.711, 18.612], [7.017, 9.341, 15.492], [3.477, 7.991, 15.349], [2.955, 4.286, 16.052], [1.136, 4.726, 16.313], [1.896, 1.816, 10.16], [5.932, 2.227, 15.935], [7.208, 5.311, 13.076], [9.796, 6.636, 15.667], [9.719, 3.501, 18.124], [1.317, 2.506, 13.789], [6.147, 6.189, 18.04], [0.294, 3.151, 12.281], [1.21, 0.593, 13.696]]}, "structure_after_r2SCAN": {"cell_angstrom": [10.5, 10.5, 29.0], "elements": "Si Si Si O O Si O Si O O O O O Si O Si O Si O O O Si O O Si O O O O O Si Si Si O Si Si O Si O O O O Si O Si O O O O O Si Si O O O Si Si O O O Si O O Si O O O O O O O O O O Hf O Hf Hf Hf O O Hf O O O O O O Hf Hf O Hf Hf O O Hf Hf O O Hf Hf Hf O O O Hf O Hf O Hf Hf O O O O O Hf O O Hf O O O O O O O O O O Hf O O O O O Hf O O Hf O O O Hf Rb Rb Mg O Rb Rb Rb Rb O Mg O O O", "tags": "0111111110000101010111011111001000110011111001111100000000010000100101112111222211211221122121221212212121112212111211221111212112112221212222211111111111111", "positions_angstrom": [[6.223, 4.49, 6.484], [7.411, 3.99, 9.28], [7.866, 0.489, 12.054], [4.377, 5.759, 12.402], [6.587, 2.315, 17.964], [3.864, 7.172, 11.514], [0.581, 4.56, 9.957], [0.813, 4.482, 11.653], [0.226, 5.784, 12.513], [4.187, 0.811, 5.833], [7.568, 8.087, 5.935], [6.368, 3.982, 8.012], [7.666, 4.291, 5.736], [6.253, 8.693, 11.675], [9.73, 7.758, 7.416], [5.646, 2.27, 11.313], [4.166, 2.169, 8.028], [0.382, 10.173, 12.768], [9.373, 4.705, 7.67], [9.365, 0.364, 12.599], [4.847, 8.279, 12.293], [0.835, 7.294, 12.34], [4.89, 8.663, 6.288], [1.097, 9.984, 11.256], [6.578, 4.554, 16.088], [4.858, 6.635, 10.157], [7.402, 5.592, 9.567], [6.068, 9.498, 10.285], [3.679, 10.112, 8.127], [10.27, 10.38, 7.144], [7.202, 10.217, 9.356], [9.988, 9.17, 8.158], [6.169, 7.696, 6.744], [6.127, 0.39, 8.309], [6.393, 6.857, 9.736], [3.613, 4.351, 12.592], [9.416, 6.224, 5.387], [9.2, 7.764, 5.881], [8.91, 3.314, 9.405], [2.929, 3.906, 13.956], [2.433, 7.22, 12.528], [0.196, 8.541, 13.209], [1.497, 8.716, 10.271], [8.571, 9.499, 8.835], [10.389, 3.931, 8.683], [7.129, 7.45, 11.105], [7.9, 0.707, 10.443], [6.529, 3.265, 10.427], [0.481, 7.553, 10.774], [6.778, 7.56, 17.874], [9.216, 4.729, 6.04], [3.746, 9.859, 6.507], [6.428, 7.874, 8.368], [5.076, 3.48, 5.878], [2.205, 9.547, 5.966], [0.645, 10.102, 5.81], [0.906, 2.618, 6.141], [0.977, 9.071, 8.778], [0.717, 1.18, 5.339], [4.588, 3.102, 12.157], [3.995, 2.358, 6.407], [5.842, 6.102, 6.446], [2.51, 2.918, 6.015], [4.596, 0.791, 8.79], [4.709, 1.254, 10.364], [0.59, 2.769, 7.761], [10.373, 3.712, 5.464], [3.008, 8.194, 10.366], [10.183, 8.895, 5.115], [7.158, 9.62, 12.636], [6.705, 1.618, 12.419], [2.429, 4.468, 11.462], [10.123, 3.308, 21.704], [4.987, 8.908, 16.079], [8.422, 3.35, 18.148], [7.962, 3.685, 16.058], [1.374, -0.827, 21.997], [6.623, 7.082, 23.094], [3.119, 1.835, 23.097], [6.623, 8.555, 21.705], [3.132, 4.744, 17.712], [10.131, 0.838, 19.385], [6.623, 0.583, 21.512], [1.357, -0.57, 19.889], [4.832, 7.172, 19.461], [4.871, 0.538, 23.47], [1.373, 0.543, 23.47], [4.91, -0.542, 19.746], [6.626, 0.83, 19.409], [10.123, 1.837, 23.097], [3.124, 8.558, 21.711], [10.13, 6.052, 19.396], [6.62, 1.834, 23.096], [3.0, -0.535, 17.913], [1.373, 5.791, 23.47], [10.126, 7.086, 23.098], [4.814, 8.713, 17.963], [3.123, 0.586, 21.511], [10.133, -0.575, 17.92], [4.873, -0.828, 21.996], [4.871, 4.42, 21.99], [8.422, 8.692, 18.387], [6.626, 5.832, 21.508], [4.872, 4.703, 19.828], [8.369, 0.539, 23.468], [1.357, 8.681, 18.302], [6.622, 5.741, 15.036], [3.144, 0.829, 19.363], [8.374, 5.789, 23.463], [1.372, 4.425, 21.994], [6.62, 6.178, 19.394], [1.369, 2.986, 23.523], [8.396, 1.936, 19.652], [1.4, 1.935, 19.5], [3.242, 2.257, 17.684], [4.871, 2.98, 23.518], [1.273, 3.363, 18.023], [1.394, 4.672, 19.76], [10.129, 0.588, 21.513], [3.124, 7.084, 23.096], [5.171, 3.683, 16.034], [4.831, 1.965, 19.707], [10.098, 7.444, 17.78], [8.405, -0.552, 19.924], [8.371, 2.981, 23.519], [8.306, 4.683, 19.76], [10.125, 8.558, 21.71], [8.42, 7.221, 19.771], [10.111, 4.69, 17.902], [6.622, 3.305, 21.704], [3.093, 6.069, 19.303], [6.883, -0.427, 17.853], [4.874, 5.787, 23.463], [3.122, 5.835, 21.51], [10.134, 5.837, 21.511], [2.98, 7.472, 17.739], [8.372, 4.42, 21.992], [1.353, 7.214, 19.679], [3.12, 3.308, 21.708], [8.373, -0.83, 21.997], [4.875, 8.228, 23.521], [8.372, 8.23, 23.522], [1.375, 8.234, 23.527], [4.867, 3.394, 18.286], [7.332, 8.262, 15.224], [3.845, 6.81, 15.128], [3.222, 3.653, 15.945], [1.319, 3.353, 15.939], [1.943, 1.834, 10.448], [5.82, 0.954, 15.574], [7.632, 4.782, 12.783], [10.038, 5.635, 15.514], [10.059, 2.188, 17.805], [1.183, 2.573, 14.172], [6.518, 4.907, 17.741], [0.294, 3.204, 12.406], [1.216, 0.649, 13.661]]}, "run_times": ["melt and quench of 2 cells with the learned potential PET-MAD, 64 runs (157 atoms): 2,213 to 6,063 s each on 4 vCPUs (AMD EPYC, Intel Xeon).", "r²SCAN relaxation, 122 runs (157 atoms): 121 to 1,077 s each on 16 vCPUs (AMD EPYC, Intel Xeon).", "HSE06 single point, 4 runs (157 atoms): 434 to 821 s each on 16 vCPUs (AMD EPYC, Intel Xeon)."]}